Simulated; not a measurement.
{"formula": "LaMgAgAu", "space_group": "F-43m", "property": "plasma frequency and Fermi velocity", "method": {"name": "r²SCAN", "program": "The DFT code and BoltzTraP2 26.3.1", "known_error": "In our tests on 28 metals, its plasma frequencies missed the measured ones by 13% in the median and were mostly too high, most of all in the magnets Fe and FeSn, at 1.7 and 2.6 times the measured."}, "notes": ["BoltzTraP2 interpolated the bands from 1240 irreducible k-points. The sums over the Fermi surface are at 300 K, without spin–orbit coupling. The plasma frequency is Drude's, unscreened. All electrons are taken to have one mean free path λ, which isn't calculated. Correlations that make electrons heavier are left out."], "values": {"plasma_frequency_eV": 5.13, "rms_fermi_velocity_1e5_m_per_s": 5.08, "resistivity_times_mean_free_path_1e-16_ohm_m2": 10.6}, "structure": {"cell": {"a": 7.19}, "sites": [["La", "4a", 0, 0, 0], ["Mg", "4b", 0.5, 0.5, 0.5], ["Ag", "4c", 0.25, 0.25, 0.25], ["Au", "4d", 0.75, 0.75, 0.75]], "relaxed_in": "r²SCAN", "starting_structure": "a calculated one from the Alexandria database"}, "ground_state": {"method": "r²SCAN", "program": "dft", "energy_above_hull_meV_per_atom": 59, "magnetic_order": "none"}, "notes_on_the_results": {"notes": ["On their own k-mesh, these sums have 0.91 states per eV and atom at the Fermi level."]}, "run_times": {"this_property": ["r²SCAN single point with band energies, 8 runs (4 atoms, 8×8×8 k-mesh): from 8 s (bands at 35 k-points) to 23 s (bands at 320 k-points) on 4 vCPUs (AMD EPYC), summing to 2.3 min.", "r²SCAN single point with band energies (4 atoms, 8×8×8 k-mesh, bands at 1,240 k-points): 11 s on 16 vCPUs (AMD EPYC).", "BoltzTraP2, band interpolation and Boltzmann transport, 5 runs (4 atoms, 4 bands): from 10 s (35 irreducible k-points) to 28 s (1,240 irreducible k-points) on 4 vCPUs (AMD EPYC), summing to 70 s.", "Together these used 17 vCPU-minutes."]}}